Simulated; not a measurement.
{"material": "amorphous Zn₆₃In₂₆Sn₁₁ oxide", "nominal_atomic_percent": {"In": 11.61, "O": 55.36, "Sn": 4.91, "Zn": 28.12}, "how_its_cells_were_made": "The learned potential PET-MAD-S 1.6 cooled 6 melts of about 103 atoms (starting temperature 2800 to 3300 K) at 61 to 73 K/ps, with its pressure corrected to DFT's, to 45% of their starting temperature, and then to 300 K in a few ps. VASP, in r²SCAN+rVV10 without spin, then relaxed each glass's atoms and volume at 0 K. Springs kept the hot anions from pairing. So fast a quench leaves more disorder than a real glass has, and the composition may really crystallise or unmix.", "cell": "Number 6 of 6. One cell's values scatter about the glass's.", "atoms_in_the_cell": {"In": 12, "O": 57, "Sn": 5, "Zn": 29}, "structure": {"method": "A learned potential's quench, last relaxed in r²SCAN+rVV10 by our DFT code.", "cubic_cell_side_angstrom": 10.932, "positions_angstrom": {"In": [[8.46, 9.75, 4.69], [7.56, 0.37, 1.23], [8.25, 8.96, 8.72], [0.43, 4.48, 5.53], [4.26, 2.59, 0.52], [0.6, 10.04, 7.85], [2.61, 7.6, 2.6], [3.09, 4.26, 8.04], [10.65, 3.13, 0.59], [9.05, 3.86, 8.43], [2.79, 7.1, 5.98], [0.27, 6.76, 8.3]], "O": [[1.14, 3.76, 2.19], [3.69, 2.61, 2.56], [3.71, 7.01, 9.99], [5.08, 9.47, 9.82], [10.88, 9.76, 0.67], [5.74, 3.88, 1.25], [10.78, 3.81, 9.58], [1.2, 8.15, 6.86], [4.47, 10.52, 2.74], [1.4, 0.28, 2.81], [1.51, 5.41, 7.19], [1.06, 6.83, 10.25], [8.7, 0.87, 5.39], [2.6, 8.67, 4.45], [2.0, 3.1, 4.84], [2.29, 2.22, 7.96], [10.45, 3.16, 6.9], [4.7, 8.66, 6.89], [1.99, 5.83, 4.37], [6.36, 9.74, 4.84], [7.74, 4.42, 10.09], [10.15, 0.66, 8.29], [4.79, 4.71, 3.98], [5.8, 0.98, 0.28], [0.49, 7.29, 2.2], [3.99, 0.49, 5.4], [3.11, 5.63, 1.74], [1.09, 0.26, 6.09], [6.47, 9.43, 1.47], [4.64, 7.39, 3.05], [9.28, 5.93, 8.05], [7.72, 3.97, 3.36], [8.15, 10.66, 10.23], [7.61, 2.59, 7.73], [3.28, 0.76, 0.11], [10.3, 8.67, 8.81], [0.46, 1.38, 10.77], [7.04, 10.42, 7.71], [10.45, 9.25, 4.21], [8.25, 7.89, 3.37], [8.42, 8.47, 6.44], [9.67, 4.89, 1.23], [8.7, 7.71, 10.74], [7.04, 6.09, 1.77], [2.16, 10.01, 9.14], [4.52, 3.53, 6.67], [8.66, 2.34, 1.37], [3.33, 3.94, 10.09], [10.39, 2.63, 4.15], [6.85, 6.23, 5.56], [9.92, 5.86, 4.88], [2.86, 9.08, 1.04], [4.88, 1.0, 8.25], [4.17, 6.15, 7.28], [6.66, 1.54, 3.22], [8.89, 0.11, 2.84], [6.81, 7.36, 8.61]], "Sn": [[4.6, 10.17, 0.75], [8.58, 2.08, 3.6], [2.9, 4.29, 3.34], [7.74, 4.25, 1.18], [4.89, 7.75, 8.67]], "Zn": [[10.15, 7.4, 3.73], [5.12, 10.55, 6.84], [7.62, 5.96, 3.76], [2.92, 10.6, 3.87], [10.58, 7.86, 0.3], [5.14, 5.82, 2.06], [5.47, 0.51, 4.19], [5.3, 5.12, 5.86], [1.6, 0.0, 0.76], [0.49, 2.25, 8.64], [5.78, 2.56, 7.62], [2.32, 8.42, 10.2], [10.03, 0.08, 10.28], [7.99, 6.25, 9.75], [1.04, 9.42, 5.26], [7.72, 7.91, 1.44], [3.14, 0.75, 9.05], [8.36, 0.87, 7.37], [1.12, 2.07, 3.3], [5.66, 3.19, 3.17], [8.71, 6.54, 6.29], [10.55, 1.51, 5.87], [6.28, 0.18, 9.41], [2.6, 5.59, 10.79], [2.78, 1.8, 6.13], [10.64, 10.19, 2.52], [0.21, 5.44, 2.27], [6.45, 8.11, 6.08], [5.68, 8.89, 3.25]]}}, "density": {"method": "The volume that VASP's r²SCAN+rVV10 gave after the learned potential's quench.", "known_error": "It was 4% from the measured density (root mean square) in 45 oxide glasses and dense films.", "g_per_cm3": 6.07}, "thermal_conductivity": {"method": "Calculated by the harmonic theory of Allen and Feldman, in r²SCAN+rVV10 without spin, by our plane-wave PAW DFT code. That relaxed the cell's atoms again at its volume, to 0.003 eV/Å, and found its force constants by perturbation theory, at 500 eV and Γ. They were interpolated to 4×4×4 wavevectors, with the long-ranged forces of the Born charges. A mode's diffusivity sums its couplings to the others by the heat flux, and we gave that sum's delta function a Gaussian's standard deviation of 0.93 meV, which is four spacings of the lower half of the modes. The modes have Bose–Einstein statistics, and the structure is frozen at every temperature. Anharmonicity, the long free paths of sound waves, any electrons' heat and a film's interfaces are left out.", "known_error": "It usually reads low, and it failed its check on films. For about 55 bulk oxide glasses at room temperature, it gave a median 0.8 of the measured value, and 0.65 to 1.1 for eight in ten. About a quarter of those were measured as diffusivities, which we multiplied by our own heat capacities. For 19 oxide and nitride films the median was 0.8 too, but that range was 0.5 to 1.6, and it predicted the changes between one laboratory's films no better than assuming none. In–Zn and In–Ga–Zn oxides read 0.45 to 0.75, and no oxide of Hf or Zr could be checked. Other temperatures are nearly unchecked, and the cold values can be much lower still, as Si₃N₄'s was at 100 K.", "at_300_k_w_per_m_k": 0.754, "along_x_y_and_z_at_300_k_w_per_m_k": [0.787, 0.762, 0.712], "by_temperature_w_per_m_k": {"100 K": 0.442, "150 K": 0.569, "200 K": 0.655, "250 K": 0.714, "300 K": 0.754, "400 K": 0.801, "500 K": 0.826, "600 K": 0.841}}, "dielectric_response": {"method": "Perturbation theory in r²SCAN+rVV10 by our DFT code, on a shifted 2×2×2 mesh, with the ions' part from the harmonic modes at Γ. One soft mode can dominate that part in a cell.", "known_error": "These weren't themselves checked against measurements. In 356 oxide cells both constants were a median 2% above those of a method in VASP, whose static constant erred by about 25% against measured oxides. That one was 1.6 to 1.8 times too high for five of nine films with much La or Zr, and only 0.4 to 0.6 of the four highest measured constants, those of Nb₂O₅, SrTa₂O₆, LaLuO₃ and a bismuth borate.", "electronic_dielectric_constant": 4.4, "static_dielectric_constant": 16.8, "mean_born_charges_e": {"In": 3.23, "O": -2.09, "Sn": 3.9, "Zn": 2.11}}, "run_times": ["r²SCAN+rVV10 relaxation, perturbation theory with a field and Allen–Feldman sums in our DFT code (103 atoms): 811 s on 16 vCPUs (AMD EPYC)."]}